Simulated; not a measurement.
{"formula": "FrClO4", "space_group": "P4_2/nmc", "property": "refractive index and optical absorption", "method": {"name": "r²SCAN by independent particles, moved to HSE06's gap, without excitons, local fields, phonons or spin–orbit coupling", "program": "dft", "known_error": "In our tests on 54 crystals with direct gaps over 1.2 eV, it missed the refractive index measured below the gap by 3% on average, while Abbe numbers were about a quarter too high, and absorption near the edge was often only half the measured."}, "notes": ["The onsets share the error of HSE06's gap. In our tests on 19 crystals other than halides to which it gave over 6 eV, HSE06 missed the measured gap, mostly an edge of absorption, by 0.65 eV on average, and was usually too narrow.", "The remaining notes are on the crystal's structure and ground state.", "Nearly all the compounds of Fr from which the hull is built are copies of like elements' compounds, so a missing competing phase is likelier than usual.", "The gap in r²SCAN is typically 20 to 30% too narrow, by our tests."], "values": {"refractive_index_at_long_wavelengths": 1.54, "electronic_permittivity": 2.37, "refractive_index_at_589_nm": 1.55, "birefringence_at_long_wavelengths": 0.0, "birefringence_at_589_nm": 0.0, "abbe_number": 75, "onset_of_direct_absorption_at_1_per_μm_eV": 8.74, "onset_above_band_gap_eV": 1.45, "onset_of_direct_absorption_at_10_per_μm_eV": 8.9, "direct_absorption_at_589_nm_per_μm": 0, "efficiency_of_an_ideal_solar_cell_0.5_μm_thick_by_direct_absorption_percent": 0.0}, "structure": {"origin_choice": 2, "cell": {"a": 5.674, "c": 7.972}, "sites": [["Fr", "2a", 0.75, 0.25, 0.75], ["Cl", "2b", 0.75, 0.25, 0.25], ["O", "8g", 0.25, 0.5411, 0.645]], "relaxed_in": "r²SCAN", "starting_structure": "a guess, made by putting other elements into another crystal's structure, with its cell estimated from like compounds, by learned potentials and a fit to DFT's volumes"}, "ground_state": {"method": "r²SCAN", "program": "dft", "energy_above_hull_meV_per_atom": 21, "magnetic_order": "none"}, "notes_on_the_results": {"notes": ["Every transition is moved up by 1.11 eV, which makes the least direct gap 7.30 eV, as in HSE06. That is also its band gap, to within 0.02 eV.", "The transition across r²SCAN's least direct gap, at Γ, is forbidden or nearly so: its Kane energy 2|p|²/m is under 0.01 eV. The first transition at that point whose mean Kane energy is 1 eV or more lies 1.65 eV higher.", "Direct absorption that is under 1 per μm, but can still matter in a thick piece, begins at the least direct gap of 7.30 eV.", "Some polarisation reaches 1 per μm at 8.71 eV, and at 8.84 eV all of them do, a spread of 0.13 eV. By axis, it is first reached at 8.71 eV across c and 8.84 eV along c.", "Up to 14 eV, the mean ε₂, smoothed by 0.1 eV, has peaks of 2.0 at 9.5 eV, 2.9 at 10.2 eV, 2.2 at 11.5 eV and 3.7 at 12.4 eV."]}, "run_times": {"this_property": ["HSE06 single point (12 atoms, 32 k-points): 11 s on 16 vCPUs (Intel Xeon).", "r²SCAN single point with independent-particle optics, 2 runs (12 atoms, 64 k-points): 18 s (1 k-point for the optics, 32 empty bands) and 2.8 min (53 empty bands, k·p interpolation between the k-points) on 4 vCPUs (Intel Xeon).", "Together these used 15 vCPU-minutes."]}}